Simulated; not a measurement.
{"formula": "BaMnO3", "space_group": "P6_3mc", "property": "the optical frequencies, with the atoms that move in each", "method": {"name": "lattice dynamics at Γ, starting from the crystal as relaxed in LAK", "program": "VASP 6.6.1", "run_in": "LAK", "as_run": ["VASP calculated the vibrations at Γ from displacements in LAK, for the relaxed crystal, in its magnetic order."], "in_general": "The harmonic frequencies at the zone centre of the primitive cell are calculated in the ground state's own method and magnetic order, for a metal or an insulator. They leave out the longitudinal shift, anharmonicity and the rest of the zone, so they can't show that a crystal is stable. Against 15 or more crystals' measurements, r²SCAN's and HSE06's highest frequency was typically 2 or 3% off, more if soft. Our DFT code gives the force constants, or VASP the forces on displaced atoms, from which our own scripts take them. The scripts impose the crystal's symmetry and the acoustic sum rule, and find the modes."}, "notes": ["VASP calculated the vibrations at Γ from displacements in LAK, for the relaxed crystal, in its magnetic order."], "values": {"lowest_optical_vibration_at_Γ_in_cm⁻¹": 25, "highest_vibration_at_Γ_without_the_longitudinal_shift_in_cm⁻¹": 666}, "structure": {"cell": {"a": 5.774, "c": 4.864}, "sites": [["Ba", "2b", "1/3", "2/3", 0], ["Mn", "2a", 0, 0, 0.2444], ["O", "6c", 0.1477, 0.8523, 0.4944]], "relaxed_in": "LAK", "starting_structure": "a calculated one from the Materials Project"}, "notes_on_the_results": {"notes": ["Optical vibrations at Γ in cm⁻¹, each with the element that has the largest share of its kinetic energy: 25 (43% Ba), 72 (100% Ba), 117 (×2, 100% Ba), 138 (100% O), 139 (×2, 43% Ba), 242 (×2, 99% Mn), 267 (100% O), 341 (×2, 100% O), 367 (52% O), 400 (×2, 99% O), 402 (×2, 90% O), 411 (×2, 100% O), 442 (66% Mn), 532 (×2, 100% O), 560 (100% O), 602 (×2, 61% O), 647 (66% O), 666 (100% O). In a polar crystal these are the transverse frequencies.", "Each element's frequency in cm⁻¹, if one of its atoms moved in every primitive cell, all in step, with the other atoms held, as a root mean square over sites and directions: Ba 92, Mn 362 and O 438. The root mean square of all the frequencies at Γ, with the three acoustic ones as zero, is 378 cm⁻¹."]}, "run_times": {"this_calculation": ["VASP, LAK forces in one displaced cell for Γ phonons, 8 runs (10 atoms, 150 k-points, spin-polarised): 3.1 to 7.5 min each on 16 vCPUs (AMD EPYC), summing to 42 min."]}}